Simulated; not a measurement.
{"formula": "BaSb2", "space_group": "P2_1/m", "property": "Seebeck coefficient against doping and temperature", "of": {"carriers": "electrons"}, "method": {"name": "Boltzmann equation at a constant relaxation time, on r²SCAN's bands with spin–orbit coupling and without rVV10", "program": "The DFT code and BoltzTraP2 26.3.1", "known_error": "In our tests on six undoped semimetals at 300 K, it had the wrong sign in four, and missed the measured coefficients by 9 to 177 μV/K. In later tests with the DFT code on ScAs and WSi₂, whose bands overlap by over 1 eV, it had the right signs, and missed their small coefficients by up to 7 μV/K. Our only test on a doped crystal whose bands overlap by over 0.1 eV in r²SCAN was Cu₃SbSe₄, which is really a semiconductor, and there it missed measured coefficients by up to 340 μV/K. Our checks add no k-points between the lines that a note describes, so a value can occasionally be off by several times what they show, above all where many bands cross near an edge, as in a supercell."}, "notes": ["Each mass is that of one parabolic band with as many electrons and the same conductivity or Seebeck coefficient. Those are of the electrons alone, and count the undoped crystal's own among them.", "The values without an axis are for grains of all orientations side by side. In so low a symmetry the axes are the conductivity's principal ones, which are found anew at each doping and temperature.", "While one sign of carrier conducts, the coefficient depends on how the relaxation time changes with energy, and not on its length. The second set of values has scattering in proportion to the density of states, which in doped crystals missed measurements by more, nearly always falling short, and sometimes had the wrong sign. Among undoped semimetals it had the measured sign in CoSi, NbP, NbAs, TaAs and ScAs, but on r²SCAN's bands not in Fe₂VAl.", "Doping only moves the Fermi level in the static crystal's bands, which is crude at 10²¹ per cm³. Phonon drag and polarons are left out, and whether the crystal can be so doped or so heated isn't calculated."], "caution": "Some of these results are doubtful; see the notes after them.", "values": {"net_doping_per_cm3": [1e+18, 1e+19, 1e+20, 1e+21], "seebeck_coefficient_microvolt_per_K": {"300 K": [-32, -36, -59, -43], "600 K": [-35, -39, -72, -79], "900 K": [-36, -39, -66, -104]}, "seebeck_coefficient_with_scattering_by_density_of_states_microvolt_per_K": {"300 K": [12, 8, -20, -2], "600 K": [20, 19, 4, -12], "900 K": [22, 21, 14, -15]}, "seebeck_coefficient_by_axis_microvolt_per_K": {"best conducting": {"300 K": [-66, -70, -87, -42], "600 K": [-72, -77, -107, -78], "900 K": [-69, -72, -98, -103]}, "second": {"300 K": [46, 39, -55, -27], "600 K": [61, 59, 2, -54], "900 K": [46, 44, 22, -107]}, "third": {"300 K": [-86, -75, 34, -75], "600 K": [-100, -99, -56, -118], "900 K": [-73, -75, -85, -104]}}, "conductivity_over_relaxation_time_1e18_per_ohm_m_s": {"300 K": [11, 11, 14, 57], "600 K": [15, 15, 17, 55], "900 K": [21, 21, 22, 53]}, "conductivity_over_relaxation_time_by_axis_1e18_per_ohm_m_s": {"best conducting": {"300 K": [15, 16, 24, 120], "600 K": [24, 24, 30, 120], "900 K": [35, 36, 40, 110]}, "second": {"300 K": [11, 11, 12, 28], "600 K": [14, 14, 13, 27], "900 K": [18, 18, 17, 27]}, "third": {"300 K": [6.3, 6.6, 6.7, 19], "600 K": [7.1, 7.3, 9.0, 21], "900 K": [9.0, 9.1, 10, 23]}}, "undoped_seebeck_coefficient_microvolt_per_K": {"300 K": -32, "600 K": -35, "900 K": -36}, "undoped_seebeck_coefficient_with_scattering_by_density_of_states_microvolt_per_K": {"300 K": 12, "600 K": 20, "900 K": 22}, "undoped_seebeck_coefficient_by_axis_microvolt_per_K": {"best conducting": {"300 K": -65, "600 K": -72, "900 K": -69}, "second": {"300 K": 47, "600 K": 62, "900 K": 46}, "third": {"300 K": -87, "600 K": -101, "900 K": -73}}, "undoped_conductivity_over_relaxation_time_1e18_per_ohm_m_s": {"300 K": 11, "600 K": 15, "900 K": 21}, "undoped_conductivity_over_relaxation_time_by_axis_1e18_per_ohm_m_s": {"best conducting": {"300 K": 15, "600 K": 24, "900 K": 35}, "second": {"300 K": 11, "600 K": 14, "900 K": 18}, "third": {"300 K": 6.3, "600 K": 7.0, "900 K": 9.0}}, "undoped_carriers_of_each_sign_per_cm3": {"300 K": 5.7e+19, "600 K": 9.6e+19, "900 K": 1.6e+20}, "fermi_level_above_the_conduction_band_bottom_eV": {"300 K": [0.05, 0.06, 0.09, 0.28], "600 K": [0.04, 0.05, 0.08, 0.27], "900 K": [0.03, 0.03, 0.06, 0.24]}, "conductivity_mass_in_electron_masses": {"300 K": [0.25, 0.25, 0.28, 0.49], "600 K": [0.33, 0.33, 0.35, 0.51], "900 K": [0.41, 0.41, 0.42, 0.55]}, "seebeck_mass_in_electron_masses": {"300 K": [0.81, 0.81, 0.86, 1.4], "600 K": [0.96, 0.97, 1.0, 1.4], "900 K": [1.1, 1.1, 1.2, 1.4]}, "highest_power_factor_over_relaxation_time_1e10_W_per_m_K2_s": {"300 K": 11, "600 K": 35, "900 K": 57}, "doping_at_that_power_factor_per_cm3": {"300 K": 1e+21, "600 K": 1e+21, "900 K": 1e+21}, "seebeck_coefficient_at_that_power_factor_microvolt_per_K": {"300 K": -43, "600 K": -79, "900 K": -104}, "overlap_of_these_bands_eV": 0.11}, "structure": {"cell": {"a": 5.194, "b": 4.388, "c": 9.469, "beta": 101.13}, "sites": [["Ba", "2e", 0.0859, 0.25, 0.2152], ["Sb", "2e", 0.4536, 0.25, 0.8965], ["Sb", "2e", 0.6704, 0.25, 0.4782]], "relaxed_in": "r²SCAN+rVV10", "starting_structure": "a calculated one from the Materials Project"}, "ground_state": {"method": "r²SCAN+rVV10", "program": "dft", "energy_above_hull_meV_per_atom": 0, "magnetic_order": "none"}, "notes_on_the_results": {"notes": ["The undoped crystal's own electrons and holes change the coefficient by 10 μV/K or more up to 10²⁰ per cm³ at 300 K, up to 10²⁰ at 600 K and up to 10²¹ at 900 K, and the second set's often at heavier doping and lower temperature too. Those values hang on the overlap, and on giving electrons and holes the same relaxation time. r²SCAN can close a real gap.", "The bands have an overlap of 0.11 eV, against an overlap of 0.15 eV without spin–orbit coupling. A narrow gap or an overlap can change much with the method, and these results with it.", "Within 0.3 eV of their bottom, the conduction bands have minima at a point near k = (0.19, 0, 0.15) (2 valleys), at a point near k = (0.5, 0.02, −0.23) (2 valleys) and at a point near k = (0, 0.4, 0) (2 valleys, 0.16 eV higher). Here k is in the reciprocal axes of the conventional cell. Valleys with a barrier of under 15 meV between them count as one. Where two bands cross, the interpolation can make the crossing look like a valley.", "The sums count the calculated bands' states within 1.2 eV of the band edges, with BoltzTraP2's limit on the Fermi function's argument (fd._FD_XMAX) set to 60. For the second set, our script finds the mean squared velocity at each energy in bins of 0.005 meV, on up to eight randomly shifted k-meshes.", "BoltzTraP2 interpolated the bands from 2,383 k-points that symmetry leaves distinct, and misses further points near the edges by about 2 meV. The crystal's lattice planes lie up to 9.3 Å apart, so each k-point near a band edge was put on a line of 16 across the zone, at right angles to those planes. As a check, the sums were repeated with lines of half as many, and with a Fourier series that is smoother from one line to the next, and on a coarser mesh of the interpolated bands, each time with other random shifts. That changes the given tables of Seebeck coefficients and conductivities by 3% or less, with a coefficient's size taken as at least 86 μV/K and at most 500.", "If the real crystal has a gap, even HSE06 may leave it too narrow or closed, since the structure was relaxed without one, which can move the bonds that set it.", "The undoped values hang on the overlap, and the coefficient above all on the assumption that electrons and holes have the same relaxation time. At 300, 600 and 900 K the two sets disagree even in its sign, so the bands alone don't settle it.", "The highest power factor is sought among the dopings of 10¹⁷ to 10²¹ per cm³ that give the coefficient the carriers' own sign, and leave the Fermi level within 0.5 eV of the overlap. At 300, 600 and 900 K it is still rising at one of those limits. At 300 and 600 K its coefficient is under 100 μV/K in size, so the carriers' own conduction of heat would leave a poor thermoelectric.", "The remaining notes are on the crystal's structure and ground state.", "The ground state's bands, in r²SCAN+rVV10, touch or overlap only slightly, and that functional can close a real gap."]}, "run_times": {"this_property": ["r²SCAN single point, 2 runs (6 atoms): 9 s (48 k-points) and 21 s (432 k-points) on 4 vCPUs (AMD EPYC).", "r²SCAN single point with band energies (6 atoms, 224 k-points, bands at 318 k-points): 22 s on 16 vCPUs (AMD EPYC).", "r²SCAN single point with band energies, 2 runs (6 atoms, 224 k-points): 15 s (bands at 32 k-points) and 16 s (bands at 27 k-points) on 4 vCPUs (AMD EPYC).", "r²SCAN+SOC single point with band energies, 12 runs (6 atoms, 240 k-points): from 19 s (bands at 16 k-points) to 94 s (bands at 230 k-points) on 16 vCPUs, summing to 12 min.", "BoltzTraP2, band interpolation and Boltzmann transport, 3 runs (6 atoms, 7 bands): from 92 s (1,237 irreducible k-points) to 3.0 min (2,383 irreducible k-points) on 16 vCPUs, summing to 7.0 min.", "BoltzTraP2, band interpolation and Boltzmann transport (6 atoms, 7 bands, 2,383 irreducible k-points): 82 s on 4 vCPUs (AMD EPYC).", "BoltzTraP2, band interpolation and search for valleys (6 atoms, 7 bands, 549 irreducible k-points): 22 s on 4 vCPUs (AMD EPYC).", "Together these used 5.5 vCPU-hours."]}}